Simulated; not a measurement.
{"formula": "Cu2MgSiTe4", "space_group": "I-42m", "property": "point defect", "of": {"defect": "Si on Mg's site"}, "method": {"name": "r²SCAN+rVV10 supercell at one k-point, searched from several starting structures in PBEsol, corrected for its size, and set against HSE06's band edges", "program": "VASP 6.6.1, with our DFT code for the band edges and the permittivity, and pydefect 0.10.1 for the correction", "known_error": "This sort of defect wasn't checked systematically, but donors' levels deeper than 0.1 eV were 0.4 eV from measured ones on average, and anion vacancies' 0.6 eV; formation energies were 0.5 eV off for Schottky and Frenkel pairs, nearly all in halides, and a like calculation of neutral oxygen vacancies was 0.8 eV off."}, "notes": ["Charges from +2 to −2 were calculated, in a supercell of 48 atoms whose images lie 11.3 Å apart. There, at one mean-value k-point, away from Γ, VASP relaxed 19 defect structures with PBEsol, and then, with r²SCAN+rVV10, the best at each charge that the defect held. A relaxation stops, often at its first step in the second functional, once it is predicted to gain under 4 meV more in the first or 8 meV in the second, and that gain is counted. One that runs out of steps may have up to 50 meV left. The size correction (after Kumagai and Oba) uses a static permittivity of 10.5 to 11.1 by axis.", "The remaining notes are on the crystal's structure and ground state.", "r²SCAN+rVV10 puts Cu's and Ag's filled d levels too high, so such a compound's gap is typically 0.6 to 1.1 eV too narrow, and can close.", "With spin–orbit coupling a gap in r²SCAN+rVV10 is usually too narrow, so it needn't be nearer the real one than the gap without."], "caution": "Some of these results are doubtful; see the notes after them.", "values": {"host_band_gap_eV": 1.56, "stable_charges": [2, 1, 0, -1, -2], "further_charges_may_be_stable": true, "transition_levels": [{"charges": "+2/+1", "above_valence_band_eV": 0.4, "below_conduction_band_eV": 1.16}, {"charges": "+1/0", "above_valence_band_eV": 0.65, "below_conduction_band_eV": 0.92}, {"charges": "0/-1", "above_valence_band_eV": null, "below_conduction_band_eV": null}, {"charges": "-1/-2", "above_valence_band_eV": null, "below_conduction_band_eV": null}], "formation_energy_with_fermi_level_at_valence_band_top_eV": {"+2": 0.42, "+1": 0.81, "0": 1.46, "-1": null, "-2": 4.5}, "formation_energy_with_fermi_level_in_mid_gap_eV": 1.46, "growth_for_these_energies": {"favours_the_defect": "most", "chemical_potentials_from_elements_at_0_K_eV": {"Si": -0.02, "Mg": -1.91}, "in_equilibrium_with": ["the phases into which the crystal would decompose, in its place", "solid Cu₄Si from our own calculations", "solid MgTe from the Materials Project", "solid Si₂Te₃ from our own calculations", "solid Cu₃SiTe₄ from Alexandria"]}, "unpaired_electrons": {"+2": 0, "+1": 1, "0": 0, "-1": 1, "-2": 0}, "capture_of_a_carrier": {"charge_before": 1, "captures": "electron", "zero_phonon_line_eV": 0.92, "relaxation_energy_eV": 0.28, "mean_phonon_energy_meV": 20, "huang_rhys_factor": 14.6, "classical_barrier_to_nonradiative_capture_eV": 0.35, "emission_peak_if_radiative_eV": 0.63, "emission_width_at_300_K_eV": 0.29}}, "structure": {"cell": {"a": 6.11, "c": 11.741}, "sites": [["Cu", "4d", 0, 0.5, 0.25], ["Mg", "2a", 0, 0, 0], ["Si", "2b", 0, 0, 0.5], ["Te", "8i", 0.232, 0.232, 0.3667]], "relaxed_in": "r²SCAN+rVV10", "starting_structure": "a calculated one, made by putting other elements into a structure from the Materials Project or the Crystallography Open Database and relaxing it with the learned potential PET-OMat"}, "ground_state": {"method": "r²SCAN+rVV10", "program": "our DFT code", "energy_above_hull_meV_per_atom": 25, "magnetic_order": "none"}, "notes_on_the_results": {"notes": ["Aligned by the mean electrostatic potential, HSE06's valence-band top lies 0.45 eV below r²SCAN+rVV10's, and its conduction-band bottom 0.09 eV above r²SCAN+rVV10's, whose gap is 1.02 eV with the supercell's settings. These values leave out spin–orbit coupling, which narrows the ground state's gap by 0.15 eV. Unless it is said below, a deep level stays put while those edges move, so its depth changes by that edge's shift.", "At a charge of −1 the electron has a wide orbital made of the band's own states, so that electron's energy is counted from the conduction-band bottom, and moves with it from r²SCAN to HSE06. It isn't clear whether one of its orbitals shifts with a band edge from r²SCAN to HSE06, which leaves its acceptor level and its level (−1/−2) unsettled.", "At a charge of +2, it has 4 Te at 2.64 Å, where Mg had 4 Te at 2.80 Å. At a charge of +1, with one unpaired electron and 54% of the atoms' spin on one Si and two Te, it has 4 Te at 2.70 Å, where Mg had 4 Te at 2.80 Å. At a charge of 0, it has 4 Te at 2.72 to 2.77 Å, where Mg had 4 Te at 2.80 Å, and lies 0.4 Å off the site. At a charge of −1, with one unpaired electron and 71% of the atoms' spin on three Si and four Te, it has 4 Te at 2.67 to 2.72 Å, where Mg had 4 Te at 2.80 Å, and lies 0.3 Å off the site. At a charge of −2, it has 4 Te at 2.61 to 2.68 Å, where Mg had 4 Te at 2.80 Å.", "These energies put the crystal 25 meV per atom above its competing phases of other formulas, which is within the functional's error, so it is taken as level with them, which narrows the chemical potentials' range or fixes them.", "At a charge of +1 the defect can capture an electron from the conduction-band bottom, which frees 0.92 eV. The atoms then move, by 5.4 amu^½ Å in mass-weighted distance, and give 0.28 eV to phonons, so the emission peaks at 0.63 eV. Of that relaxation, 0.02 eV is the correction for the cell's size, mostly for the ions' polarisation beyond it. The motion and its forces are only those within the cell. By the forces that set off that motion, the phonons' mean energy is 20 meV, and so the Huang–Rhys factor is 15. That makes the band 0.18 eV wide at half its height in the cold, and 0.29 eV at 300 K. The two states' parabolas cross 0.35 eV up, which is the classical barrier to capture without light. Any error in HSE06's gap passes into these energies. Stiff modes rule the phonons' mean energy, so the Huang–Rhys factor is a lower bound. In our tests in GaN, this method's emission peaks were 0.15 to 0.9 eV too low.", "These numbers aren't settled, and are only for information. With the Fermi level at the valence-band top, the formation energy came out at 2.97 eV at a charge of −1. Counted from the valence-band top, the runs put the level (0/−1) at 1.51 eV and the level (−1/−2) at 1.53 eV.", "The level (+2/+1) lies inside r²SCAN's own valence band, and would leave the gap if it moved with that edge to HSE06's. Only the nearest neighbours are listed, so longer bonds may be left out."]}, "run_times": {"this_property": ["Our DFT code, r²SCAN single point, 2 runs (8 atoms): 13 s (75 k-points) and 15 s (200 k-points) on 4 vCPUs (Intel Xeon).", "Our DFT code, r²SCAN single point with band energies, 3 runs (8 atoms): from 6 s (75 k-points, bands at 14 k-points) to 10 s (75 k-points, bands at 49 k-points) on 4 vCPUs, summing to 24 s.", "Our DFT code, HSE06 single point with band energies (8 atoms, 75 k-points, bands at 4 k-points): 74 s on 16 vCPUs (AMD EPYC).", "Our DFT code, r²SCAN DFPT Γ-point phonons, permittivity and Born charges with their ground state (8 atoms, 5×5×5 k-mesh, further k-points of its own for the field's response): 60 s on 16 vCPUs (AMD EPYC).", "pydefect, finite-size charge corrections, 19 runs: 2 to 3 s each on 4 vCPUs (AMD EPYC), summing to 41 s.", "Its runs, timed or not, include those on the perfect crystal, and any on an element, but not those behind its hull of competing phases."]}}